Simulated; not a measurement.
{"formula": "ZrCu2P2", "space_group": "P-3m1", "property": "Raman spectrum", "method": {"name": "harmonic modes at Γ, from force constants by perturbation theory in r²SCAN", "program": "The DFT code, with our own scripts for the modes and their symmetries", "known_error": "In our tests on 8 metals, half of 23 measured Raman lines were met within 2.1%, but three were 13 to 15% off."}, "notes": ["Only a few kinds of bond are examined in naming a mode's motion, so it may also stretch others.", "The lines' areas aren't calculated.", "The k-points can move a metal's low modes far: in our tests a denser mesh raised one by half in one metal, and made a large imaginary one real in another."], "caution": "Some of these results are doubtful; see the notes after them.", "values": {"lines_allowed_by_symmetry": 4, "strongest_line_cm-1": null, "strongest_line_percent_of_area": null, "strongest_line_efficiency_1e-9_per_cm_per_sr": null, "total_efficiency_1e-9_per_cm_per_sr": null, "lines": [{"frequency_cm-1": 108, "symmetry": "Eg", "kinetic_energy_and_motion": "Cu 86%"}, {"frequency_cm-1": 138, "symmetry": "A1g", "kinetic_energy_and_motion": "Cu 98%"}, {"frequency_cm-1": 335, "symmetry": "Eg", "kinetic_energy_and_motion": "P 86%; stretches Cu–P"}, {"frequency_cm-1": 351, "symmetry": "A1g", "kinetic_energy_and_motion": "P 98%; stretches Cu–P"}], "optical_modes_by_where_symmetry_allows_them": {"Raman": "2A1g + 2Eg", "infrared": "2A2u + 2Eu"}}, "structure": {"cell": {"a": 3.799, "c": 6.161}, "sites": [["Zr", "1a", 0, 0, 0], ["Cu", "2d", "1/3", "2/3", 0.3614], ["P", "2d", "1/3", "2/3", 0.748]], "relaxed_in": "r²SCAN", "starting_structure": "a calculated one from the Materials Project"}, "ground_state": {"method": "r²SCAN", "program": "dft", "energy_above_hull_meV_per_atom": 0, "magnetic_order": "none"}, "notes_on_the_results": {"notes": ["In r²SCAN the crystal has no gap, so any laser would be in resonance.", "A separate calculation of its harmonic spectrum, by frozen waves, found no imaginary mode at its own wavevectors."]}, "run_times": {"this_property": ["r²SCAN DFPT Γ-point phonons with their ground state (5 atoms, 1,352 k-points): 2.5 min on 16 vCPUs (AMD EPYC)."]}}